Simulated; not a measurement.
{"formula": "LiN3·H2O", "space_group": "P6_3/mcm", "property": "Bader charges", "method": {"name": "r²SCAN, with Bader's analysis of the density", "program": "our DFT code", "known_error": "In our tests on over 100 crystals, our DFT code's and VASP's mean charges of an element differed by 0.01 e in the median, and by about 0.3 e at most, in perchlorates, where our DFT code's match a calculation with all the electrons."}, "notes": ["Sites are numbered by element in the order of the structure's list, and are given only where an element's atoms differ by 0.05 e or more.", "A Bader charge is not an oxidation state: in a salt it's usually smaller, and in an alloy it also counts how the atoms share the space.", "Our own script averages the atoms' charges, and gives any maximum of the density on a bond between two like atoms of a non-metal or metalloid to those atoms.", "The remaining notes are on the crystal's structure and ground state.", "r²SCAN makes azides too stable beside N₂. So an azide can seem stable though the real one would release energy by giving off N₂.", "The gap in r²SCAN is typically 20 to 30% too narrow, by our tests."], "structure": {"cell": {"a": 9.173, "c": 5.496}, "sites": [["Li", "2b", 0, 0, 0], ["Li", "4d", "1/3", "2/3", 0], ["O", "6g", 0.1782, 0, 0.25], ["N", "6g", 0.5952, 0, 0.25], ["N", "12j", 0.1475, 0.671, 0.25], ["H", "12j", 0.0987, 0.2908, 0.25]], "relaxed_in": "r²SCAN", "starting_structure": "a measured one from the Crystallography Open Database"}, "values": {"mean_charges_e": {"Li": 0.91, "O": -1.27, "N": -0.29, "H": 0.61}, "charges_of_unlike_sites_e": {"N1": -0.22, "N2": -0.32}, "mean_basin_volumes_Å3": {"Li": 3.2, "O": 17.8, "N": 13.9, "H": 2.1}}, "ground_state": {"method": "r²SCAN", "program": "our DFT code", "energy_above_hull_meV_per_atom": 230, "magnetic_order": "none"}, "run_times": {"this_property": ["Our DFT code, r²SCAN single point with Bader charges (42 atoms, 112 k-points): 59 s on 16 vCPUs (AMD EPYC)."]}}